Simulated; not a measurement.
{"formula": "Mg(OH)2", "space_group": "P-3m1", "property": "the elastic constants, and the bulk, shear and Young's moduli", "method": {"name": "small strains, starting from the crystal as relaxed in rev-vdW-DF2", "program": "VASP 6.6.1", "run_in": "rev-vdW-DF2", "as_run": ["VASP strained the relaxed crystal, in rev-vdW-DF2."], "by_quantity": ["bulk modulus: rev-vdW-DF2, Hill's mean"], "in_general": "The cell is strained slightly along each independent direction, its atoms are relaxed, and the elastic constants are read from the stresses, in the ground state's own method and magnetic order. The moduli are Hill's means for a dense polycrystal at 0 K. They say how a perfect crystal gives at first, and nothing of when it yields or breaks. Our DFT code, VASP or ABINIT gives the forces and stresses, and our own scripts fit the constants to them. Outside our DFT code they also relax the atoms, and they correct VASP's stress for its cutoff."}, "notes": ["VASP strained the relaxed crystal, in rev-vdW-DF2."], "structure": {"cell": {"a": 3.166, "c": 4.681}, "sites": [["Mg", "1a", 0, 0, 0], ["O", "2d", "1/3", "2/3", 0.2225], ["H", "2d", "1/3", "2/3", 0.43]], "relaxed_in": "rev-vdW-DF2", "starting_structure": "a measured one from the Crystallography Open Database"}, "values": {"bulk_modulus_in_GPa": 51, "shear_modulus_in_GPa": 39, "Young's_modulus_in_GPa": 94}, "notes_on_the_results": {"notes": ["Elastic constants in GPa (atoms relaxed under strains of about 1%, x along a and y in the plane of a and b): C₁₁ = 159, C₁₂ = 44.4, C₁₃ = 12.0, C₃₃ = 63.0, C₄₄ = 26.3, C₁₄ = −1.3.", "A polycrystal, by Hill's mean: bulk modulus 51.0 GPa, shear modulus 39.4 GPa, Young's modulus 94.0 GPa, Poisson's ratio 0.19."]}, "run_times": {"this_calculation": ["The learned potential PET-OMat, finite-difference Hessian to precondition DFT's relaxation, 5 runs (5 atoms): 9 s each on 4 vCPUs (AMD EPYC), summing to 45 s.", "VASP, rev-vdW-DF2 relaxation in a fixed cell for the elastic constants, 5 runs (5 atoms, 450 k-points): from 19 s (1 step) to 66 s (3 steps) on 16 vCPUs (AMD EPYC), summing to 3.6 min.", "Together these used 60 vCPU-minutes."]}}